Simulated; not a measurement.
{"property": "core-level binding energies and their shifts (XPS)", "surface": "bare RuAl(110)", "species": "InMe3 (trimethylindium), after a reaction on the surface. It is split into CH3In (bonded to the surface's Al and Ru) and 2 × CH3 (bonded to the surface's Al and Ru). Within the adsorbate 2 In–C bonds opened.", "structure_from": "r²SCAN+rVV10 in our DFT code relaxed it, after a search with a learned potential. That search was for the whole adsorbate and met this product on the way, so other products may lie lower, and the barrier to it wasn't calculated. In that functional it lies at -3.69 eV from the clean slab and the free adsorbate.", "series": ["Core levels of the products of the adsorption of the compounds MMe3 on bare RuAl(110), changing the central atom M", "Core levels of the products of the adsorption of InMe3 on bare silicides and aluminides, changing the compound"], "slab": "The slab was cut from the bulk crystal, with 4 atomic layers. The lowest 2 are held at the bulk's places. Here its cell has 32 Ru, 32 Al, In, 3 C and 9 H in all, on 1.00 nm², which makes 1.00 of the added species per nm².", "definition": "A binding energy is the energy that takes one electron out of that atom's core shell, with the other electrons relaxed and the nuclei held, as in the main line of an X-ray photoelectron spectrum (XPS). It counts from the Fermi level. For a shift from a gas, the clean face's work function is added. A shift is this line less the other, so that a positive one is a higher binding energy. Its initial-state part is the change in the depth of the shell's Kohn–Sham level without a hole, and its final-state part is the rest, which is negative where the hole is better screened. Satellites, multiplets and vibrations are left out.", "method": "Plane-wave PAW DFT in VASP 6.6.1, in r²SCAN, RPBE and PBEsol, all on that one structure, with a cutoff of 450 eV, real-space projectors, Gaussian smearing of 0.15 eV, a Γ-centred 3×3 mesh, and the Coulomb kernel cut off across the vacuum. The PAW files are Ru, Al_GW, In_d, C and H. Each energy is the difference of two self-consistent total energies, with and without the hole (ΔSCF). The hole is spherical and has no spin, and the rest of the core is frozen. The runs have no spin. The electron goes to the Fermi level. Our own classical correction, for a charge and its mirror image with the calculated dipole, takes out the repulsion of the hole's periodic images. Charges are Bader's, from critic2, and count the hole's own. They're only a rough guide to a shift, since a hole makes its atom's basin swell, and the border between two atoms of one element moves easily. So a species' gain of Bader electrons overstates what the hole draws from the slab, most of all where its atom is bonded to the surface. A bond here is a distance within about 0.4 Å of the sum of two covalent radii.", "scale": "The calculation gives only differences, so each functional is made to match one measured line of each element, which no shift depends on: In 3d5/2 at 443.9 eV from the Fermi level in indium (as given by the X-Ray Data Booklet); C 1s at 290.84 eV in CH4 gas (as given by Wang and Chong, 2025); Ru 3d5/2 at 280 eV from the Fermi level in ruthenium (as given by the X-Ray Data Booklet); Al 2p3/2 at 72.7 eV from the Fermi level in aluminium (as given by Preobrajenski et al., 2021).", "known_errors": "Our lab check was on faces of metals, clean and with atoms or small molecules. r²SCAN missed 19 measured shifts of the substrate's own top atoms by 0.07 eV on average, or 20% of their mean size (RPBE by 0.06 eV and PBEsol by 0.06 eV), and by 0.1 at most, and had the right sign in 15 of the 15 of 0.2 eV or more. It missed 34 binding energies by 0.20 eV on average, or 0.05% (RPBE by 0.26 eV and PBEsol by 0.27 eV), and by 0.7 at most. In a change of those from one species or surface to another it missed by 0.29 eV, or 23% of the changes' mean size. That met our own marks. It had no case like this one, with such a species on this sort of substrate, so these values' errors may be larger. The scale of In, Ru and Al is set in a metallic crystal, and carries over to other materials less well. On such scales r²SCAN's binding energies of gases were off from measurements by -0.1 to +0.1 eV for Sn, -1.2 to -0.3 eV for Ti, -1.1 to -0.3 eV for Cr, +0.3 to +0.4 eV for Fe and +0.2 to +0.9 eV for Co (at most 0.3%), and no other element was tested. A distance between such a line and another element's has that error too, and shifts between like compounds should be surer. On the molecules by which we chose the PAW files, r²SCAN's shifts differed on average from those of all-electron PySCF, whose whole core relaxes, by 0.04 eV for In (2%; 3 molecules; 0.08 eV in the final-state part alone), 0.05 eV for C (1%; 10 molecules; 0.03 eV in the final-state part alone), 0.34 eV for Ru (5%; 3 molecules; 0.07 eV in the final-state part alone) and 0.15 eV for Al (6%; 6 molecules; 0.09 eV in the final-state part alone). In tests on Al, Cu or Ru, a line moved by 0.02 eV on average and 0.07 at most with the holes twice as far apart, at the same coverage (6 holes, in PBEsol); by 0.01 eV on average and 0.02 at most with a finer k-mesh (6 holes, in PBEsol); by 0.04 eV on average and 0.14 at most with a cutoff of 600 eV and exact projectors (6 holes, in r²SCAN). At the top of a tall species the holes' distance moved one by 0.11 eV. No thicker slab of a metal was tested. No shift of a surface species from a free molecule was checked against measurements, and such a one also has the error of the face's vacuum level. The lines are for this coverage, and include the field of the species in the other cells. In three PBEsol tests outside metals, a quarter of the coverage moved a line by 0.14 to 0.37 eV, or 14 to 27% of the species' change to the vacuum level. A line also depends on its structure: bonds 0.02 Å shorter moved one molecule's Hf 4f by 0.22 eV.", "not_calculated": "The lines of 1 further sort of atom in or beside the species.", "substrate": {"about": "Its own lines are of a hole in a supercell of 128 atoms of the bulk crystal, at the slab's calculated lattice. The scales' crystals have lattices of their own, so even a pure metal's line can differ a little from the one that sets its scale.", "binding_energy_eV": {"Ru 3d5/2": {"r²SCAN": 278.67, "RPBE": 278.71, "PBEsol": 278.68}, "Al 2p3/2": {"r²SCAN": 71.62, "RPBE": 71.71, "PBEsol": 71.67}}, "clean_face's_work_function_eV": {"r²SCAN": 4.75, "RPBE": 4.58, "PBEsol": 4.8}, "work_function_with_the_species_in_r²SCAN_eV": 3.98}, "lines": [{"line": "In 3d5/2", "atom": "In1", "which_is": "In in CH3In, bonded to C, and to 2 Ru and 2 Al of the surface", "atoms_like_it_with_itself": 1, "bond_lengths_ang": {"C": [2.15], "surface Ru": [2.62, 2.69], "surface Al": [2.98, 3.02]}, "height_over_the_clean_face's_outermost_heavy_atom_ang": 2.1, "binding_energy_eV": {"r²SCAN": 443.75, "RPBE": 443.8, "PBEsol": 443.81}, "shifts": [{"from": "free InMe3's In bonded to 3 C", "eV": {"r²SCAN": -2.0, "RPBE": -2.02, "PBEsol": -1.9}, "initial-state_part_in_r²SCAN_eV": 1.15, "final-state_part_in_r²SCAN_eV": -3.15}], "in_r²SCAN": {"bader_charge_without_and_with_the_hole_e": [0.6, 0.54], "species'_gain_of_bader_electrons_with_the_hole": 1.05, "correction_for_the_hole's_images_already_included_eV": 0.0}}, {"line": "C 1s", "atom": "C2", "which_is": "C in CH3, bonded to 3 H, and to Al and 2 Ru of the surface", "atoms_like_it_with_itself": 2, "bond_lengths_ang": {"H": [1.1, 1.12, 1.13], "surface Al": [2.25], "surface Ru": [2.27, 2.31]}, "height_over_the_clean_face's_outermost_heavy_atom_ang": 1.7, "binding_energy_eV": {"r²SCAN": 284.22, "RPBE": 284.27, "PBEsol": 284.33}, "shifts": [{"from": "free InMe3's C bonded to 3 H and In", "eV": {"r²SCAN": -0.39, "RPBE": -0.48, "PBEsol": -0.35}, "initial-state_part_in_r²SCAN_eV": 2.43, "final-state_part_in_r²SCAN_eV": -2.82}], "in_r²SCAN": {"bader_charge_without_and_with_the_hole_e": [-0.64, -1.3], "species'_gain_of_bader_electrons_with_the_hole": 0.64, "correction_for_the_hole's_images_already_included_eV": 0.0}}, {"line": "C 1s", "atom": "C3", "which_is": "C in CH3In, bonded to 3 H and In", "atoms_like_it_with_itself": 1, "bond_lengths_ang": {"H": [1.09, 1.09, 1.09], "In": [2.15]}, "height_over_the_clean_face's_outermost_heavy_atom_ang": 4.3, "doubt": "The hole draws much of an electron from the slab, although it lies over 4 Å above the surface. That state may be weak in a spectrum, whose main line would then lie higher.", "binding_energy_eV": {"r²SCAN": 283.75, "RPBE": 283.82, "PBEsol": 283.84}, "shifts": [{"from": "free InMe3's C bonded to 3 H and In", "eV": {"r²SCAN": -0.86, "RPBE": -0.93, "PBEsol": -0.83}, "initial-state_part_in_r²SCAN_eV": 1.26, "final-state_part_in_r²SCAN_eV": -2.12}], "in_r²SCAN": {"bader_charge_without_and_with_the_hole_e": [-0.39, -1.18], "species'_gain_of_bader_electrons_with_the_hole": 0.87, "correction_for_the_hole's_images_already_included_eV": -0.15}}, {"line": "Ru 3d5/2", "atom": "Ru4", "which_is": "surface Ru bonded to H, 6 Al and 4 Ru, and to C of the species", "atoms_like_it_with_itself": 2, "bond_lengths_ang": {"H": [2.05], "Al": [2.55, 2.56, 2.59, 2.6, 2.61, 2.63], "Ru": [2.93, 2.96, 3.02, 3.02], "species C": [2.31]}, "height_over_the_clean_face's_outermost_heavy_atom_ang": 0.1, "binding_energy_eV": {"r²SCAN": 278.78, "RPBE": 278.81, "PBEsol": 278.8}, "shifts": [{"from": "the substrate's own line", "eV": {"r²SCAN": 0.12, "RPBE": 0.1, "PBEsol": 0.12}, "initial-state_part_in_r²SCAN_eV": 0.22, "final-state_part_in_r²SCAN_eV": -0.1}], "in_r²SCAN": {"bader_charge_without_and_with_the_hole_e": [-1.57, -1.43], "range_of_the_like_atoms'_initial-state_shifts_from_this_one_eV": [0.0, 0.08], "correction_for_the_hole's_images_already_included_eV": 0.0}}, {"line": "Al 2p3/2", "atom": "Al5", "which_is": "surface Al bonded to 6 Ru and 3 Al, and to In of the species", "atoms_like_it_with_itself": 2, "bond_lengths_ang": {"Ru": [2.52, 2.56, 2.58, 2.58, 2.61, 2.61], "Al": [2.89, 2.97, 2.98], "species In": [3.02]}, "height_over_the_clean_face's_outermost_heavy_atom_ang": 0.0, "binding_energy_eV": {"r²SCAN": 71.88, "RPBE": 71.97, "PBEsol": 71.96}, "shifts": [{"from": "the substrate's own line", "eV": {"r²SCAN": 0.26, "RPBE": 0.26, "PBEsol": 0.29}, "initial-state_part_in_r²SCAN_eV": 0.44, "final-state_part_in_r²SCAN_eV": -0.18}], "in_r²SCAN": {"bader_charge_without_and_with_the_hole_e": [1.71, 0.24], "range_of_the_like_atoms'_initial-state_shifts_from_this_one_eV": [0.0, 0.06], "correction_for_the_hole's_images_already_included_eV": 0.0}}, {"line": "Ru 3d5/2", "atom": "Ru6", "which_is": "surface Ru bonded to 6 Al and 4 Ru, and to C of the species", "atoms_like_it_with_itself": 2, "bond_lengths_ang": {"Al": [2.57, 2.58, 2.59, 2.59, 2.6, 2.64], "Ru": [2.94, 2.96, 3.02, 3.03], "species C": [2.27]}, "height_over_the_clean_face's_outermost_heavy_atom_ang": 0.1, "binding_energy_eV": {"r²SCAN": 278.79, "RPBE": 278.82, "PBEsol": 278.8}, "shifts": [{"from": "the substrate's own line", "eV": {"r²SCAN": 0.13, "RPBE": 0.11, "PBEsol": 0.12}, "initial-state_part_in_r²SCAN_eV": 0.22, "final-state_part_in_r²SCAN_eV": -0.09}], "in_r²SCAN": {"bader_charge_without_and_with_the_hole_e": [-1.55, -1.41], "range_of_the_like_atoms'_initial-state_shifts_from_this_one_eV": [0.0, 0.13], "correction_for_the_hole's_images_already_included_eV": 0.0}}, {"line": "Ru 3d5/2", "atom": "Ru7", "which_is": "surface Ru bonded to 6 Al and 4 Ru, and to In of the species", "atoms_like_it_with_itself": 2, "bond_lengths_ang": {"Al": [2.53, 2.57, 2.57, 2.61, 2.62, 2.63], "Ru": [2.86, 2.98, 3.0, 3.22], "species In": [2.69]}, "height_over_the_clean_face's_outermost_heavy_atom_ang": 0.0, "binding_energy_eV": {"r²SCAN": 278.64, "RPBE": 278.67, "PBEsol": 278.66}, "shifts": [{"from": "the substrate's own line", "eV": {"r²SCAN": -0.02, "RPBE": -0.04, "PBEsol": -0.02}, "initial-state_part_in_r²SCAN_eV": 0.04, "final-state_part_in_r²SCAN_eV": -0.06}], "in_r²SCAN": {"bader_charge_without_and_with_the_hole_e": [-1.88, -1.7], "range_of_the_like_atoms'_initial-state_shifts_from_this_one_eV": [0.0, 0.08], "correction_for_the_hole's_images_already_included_eV": 0.0}}], "agreement_of_the_functionals": {"shifts_whose_sign_they_agree_on": 6, "shifts_whose_sign_they_disagree_on": 0, "other_shifts_within_0.1_eV_of_zero_in_one_or_more": 1, "their_mean_span": "0.06 eV, or 12% of the shifts' mean size"}, "clean_face's_top_atoms'_binding_energies_in_r²SCAN_eV": ["Ru bonded to 6 Al and 4 Ru, 0.0 Å deep: 278.53", "Al bonded to 6 Ru and 4 Al, 0.0 Å deep: 71.71", "Al bonded to 8 Ru and 6 Al, 2.1 Å deep: 71.68", "Ru bonded to 8 Al and 6 Ru, 2.1 Å deep: 278.81"], "structure": {"about": "In Å, with z along the outward normal. The atoms with lines are numbered, and the rest of the species and the slab's nearest atoms follow.", "cell_ang": [[11.907, 0.0, 0.0], [-5.954, 8.42, 0.0], [0.0, 0.0, 22.0]], "atoms": ["In1 0.00 0.00 0.00", "C2 -5.83 -0.63 -0.48", "C3 0.20 0.05 2.14", "Ru4 -1.43 -4.22 -2.07", "Al5 0.09 2.08 -2.19", "Ru6 -4.39 -4.23 -2.07", "Ru7 1.66 -0.01 -2.11", "C -2.93 -3.55 -0.46", "H -2.93 -2.59 0.08", "H -2.00 -4.09 -0.11", "H -3.78 -4.14 -0.04", "H -5.83 -1.60 0.04", "H -4.99 -0.03 -0.05", "H -6.76 -0.09 -0.11", "H 0.19 -0.97 2.52", "H 1.15 0.52 2.40", "H -0.63 0.61 2.58", "Ru -7.38 0.00 -2.07", "Ru -4.36 0.03 -2.08", "Al -2.92 -2.10 -2.15", "Al -5.86 -2.12 -2.16", "Ru 1.55 2.11 -4.25", "Al 3.07 2.09 -2.19", "Al 0.05 -6.30 -2.20", "Ru -1.42 2.12 -4.24", "Al 3.06 -0.01 -4.28", "Al 3.07 -2.17 -2.12", "Ru -1.38 4.19 -2.16", "Al -2.91 -4.22 -4.21", "Ru -1.55 0.06 -2.11", "Al 0.03 -2.06 -2.16", "Al 0.06 -4.21 -4.25", "Al 0.06 0.00 -4.20", "Al -5.87 -4.21 -4.25", "Ru 1.51 -4.19 -2.15", "Ru 1.55 -2.10 -4.23", "Ru -1.42 -6.31 -4.25", "Ru -1.43 -2.10 -4.23", "Ru -4.40 -2.10 -4.23", "Al 3.01 -6.23 -2.14"]}, "run_times": ["the ground state of a slab in VASP, in PBEsol and then RPBE and then r²SCAN (77 atoms): 1,000 s on 16 vCPUs (AMD EPYC).", "a core hole of a slab in VASP, in PBEsol and then RPBE and then r²SCAN, 7 runs (77 atoms): 849 to 1,169 s each on 16 vCPUs (AMD EPYC, Intel Xeon)."]}